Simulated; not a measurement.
{"formula": "MgNi3In2", "space_group": "P6/mmm", "property": "relaxed structure and formation energy", "method": {"name": "r²SCAN", "program": "dft", "known_error": "On alloys and other crystals with few anions or none in our tests, it missed measured formation enthalpies by 0.05 eV per atom and volumes by 1.5% on average. Its competing phases and elements may have used any of our builds. Put on one zero, their energies agreed within 0.13 meV per atom in nine of ten, but about one magnetic run in fifty ended in another state."}, "notes": ["A learned potential took the relaxation's first steps, and DFT finished it. No distortion of lower symmetry was looked for, except any that an order of spins or orbitals brings, so the crystal may be unstable against one.", "The hull is built from a list of measured and predicted phases of these elements, in the same method. Most of those were relaxed by a learned potential and then loosely by DFT, which in a few left the potential's cell as it was.", "In our tests the cohesive energies of 22 transition metals missed by 0.4 eV per atom on average, and a compound carries its elements' errors in proportion.", "The states at the Fermi level are averaged over about 0.1 eV.", "The formation energy is relative to hcp Mg, ferromagnetic fcc Ni and tetragonal In.", "Our list of phases has no other structure of this formula, so none was compared."], "values": {"formation_energy_eV_per_atom": -0.162, "energy_above_hull_meV_per_atom": 46, "cohesive_energy_eV_per_atom": 3.57, "band_gap_eV": 0.0, "states_at_fermi_level_per_eV_per_atom": 0.44, "unenhanced_sommerfeld_coefficient_mJ_per_K2_per_mol_of_atoms": 1.04, "density_g_per_cm3": 7.14, "volume_Å3_per_atom": 16.67, "magnetic_order": "none", "dimensions_of_bonding": 3, "is_polar": false, "nearest_neighbours_Å": {"Mg–Ni": 2.6, "Ni–Ni": 2.6, "Ni–In": 2.61}, "neighbours": {"Mg": "6 Ni at 2.60 Å", "Ni": "4 Ni at 2.60 Å, 2 Mg at 2.60 Å and 4 In at 2.61 Å", "In": "6 Ni at 2.61 Å and 3 In at 3.00 Å"}, "shortest_distances_of_other_pairs_Å": {"Mg–In": 3.68}, "lowest_mixture_of_other_formulas": [{"formula": "NiIn", "space_group": "P6/mmm", "share_of_atoms": 0.5, "formation_energy_eV_per_atom": -0.222, "structure_is_from": "the Materials Project"}, {"formula": "MgNi2", "space_group": "P6_3/mmc", "share_of_atoms": 0.25, "formation_energy_eV_per_atom": -0.167, "structure_is_from": "the Materials Project"}, {"formula": "MgNiIn", "space_group": "Fddd", "share_of_atoms": 0.25, "formation_energy_eV_per_atom": -0.218, "structure_is_from": "Alexandria"}], "energy_above_that_mixture_meV_per_atom": 46}, "structure": {"cell": {"a": 5.199, "c": 4.272}, "sites": [["Mg", "1a", 0, 0, 0], ["Ni", "3f", 0.5, 0, 0], ["In", "2d", "1/3", "2/3", 0.5]], "relaxed_in": "r²SCAN", "before_relaxation": {"source": "a calculated one, made by putting other elements into a structure from the Materials Project or the Crystallography Open Database and relaxing it with the learned potential PET-OMat", "space_group": "P6/mmm", "cell": {"a": 5.226, "c": 4.339}, "sites": [["Mg", "1a", 0, 0, 0], ["Ni", "3f", 0.5, 0, 0], ["In", "2d", "1/3", "2/3", 0.5]]}}, "notes_on_the_results": {"notes": ["No lower state came from starting with parallel spins."]}, "run_times": {"relaxation_and_ground_state": ["r²SCAN single point, 5 runs (6 atoms): from 6 s (150 k-points, spin-polarised) to 12 s (1,200 k-points) on 4 vCPUs (AMD EPYC), summing to 39 s.", "r²SCAN relaxation (6 atoms, 441 k-points, 5 steps): 9 s on 4 vCPUs (AMD EPYC).", "r²SCAN relaxation (6 atoms, 1,200 k-points, 4 steps): 6 s on 16 vCPUs (AMD EPYC).", "r²SCAN single point with band energies (6 atoms, 576 k-points, bands at 192 k-points): 13 s on 4 vCPUs (AMD EPYC).", "Together these used 5.7 vCPU-minutes."]}}